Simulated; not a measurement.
{"formula": "InAl3As4", "space_group": "P-43m", "property": "a dopant's or impurity's charge states, levels and formation energy", "of": {"defect": "Be on In's site"}, "series": ["Guests on In's site in InAl3As4 (P-43m)", "Be on In's site in different crystals"], "results": {"r²SCAN": {"method": {"name": "r²SCAN supercell at one k-point, searched from several starting structures in PBEsol, corrected for its size, and set against HSE06's band edges, with the energies of the states that are stable or nearly so from a larger supercell of 96 atoms", "program": "VASP 6.6.1 for the supercells and the alignment of the band edges, and our DFT code for the host's permittivities, gap in HSE06 and competing phases, with our own scripts for the search, the relaxations and the size correction", "known_error": "As it's run here, 23 levels of single acceptors were 0.20 eV from measured ones on average, or 48% of their mean depth, and mostly too deep. It gave no value for 1 more, which may be the harder ones. The tests of the method as it's run here weren't blind: the calculation, and our rules for which values count, were refined after results on those cases had been seen, though nothing was fitted to them. With earlier builds and no larger supercell, a blind test missed our pass mark on 15 acceptors, whose depths were 0.20 eV from measured ones on average (75% of the mean depth), and mostly too large. Formation energies were checked only for 8 interstitial 3d metals in Si, and were 0.43 eV (16%) from measured ones on average, and mostly too low.", "formation_energies": "They are VASP's, all lowered by 0.01 eV, which is our DFT code's difference from it on single points at a charge of −1, each with its own elements. That is because VASP's PAW files here are lighter."}, "values": {"host_band_gap_in_HSE06_eV": 2.15, "stable_charges": [0, -1], "transition_levels": [{"charges": "0/-1", "rests_on": "a hydrogen-like model with r²SCAN's band mass", "above_valence_band_eV": 0.09, "below_conduction_band_eV": 2.06, "kind": "shallow acceptor"}], "formation_energy_with_fermi_level_at_valence_band_top_eV": {"+1": 1.72, "0": 0.93, "-1": 1.02}, "formation_energy_with_fermi_level_in_mid_gap_eV": -0.06, "growth_for_these_energies": {"favours_the_defect": "most", "chemical_potentials_from_elements_at_0_K_eV": {"Be": -0.1, "In": -0.47}, "in_equilibrium_with": ["the phases into which the crystal would decompose, in its place", "solid Be₃As₂ from our own calculations", "solid BeAs₂ (structure by analogy)", "solid InAs from the Materials Project"]}}, "bader_charges": {"method": "Bader's partition of r²SCAN's density in our DFT code, on VASP's structures and spins, in units of e. They are usually much smaller than formal charges.", "by_the_cell's_charge": {"−1": {"guest": 1.58, "atom_that_it_replaces": 0.83, "nearest_neighbours": [{"element": "As", "count": 4, "mean_charge": -2.07, "in_the_perfect_crystal": -1.78}]}}}, "second_code": {"method": "Our DFT code repeated the stable states in r²SCAN as single points on VASP's structures and spins, with its own PAW files and its own energies of the elements. It then searched each for a lower electronic state, with the spin free and the atoms held. The structures, the band edges, any change in a larger supercell and any hydrogen-like estimate are taken from the first calculation, so those aren't checked.", "formation_energy_from_the_elements_in_mid_gap": {"VASP_eV": 0.33, "dft_eV": 0.32, "difference_as_percent": -2.4}, "search_by_charge": {"−1": "It found no state more than 0.05 eV lower."}}}, "HSE06": {"method": {"name": "HSE06 supercell at one k-point, with the atoms relaxed from where r²SCAN left them after a search in PBEsol, and corrected for its size, with r²SCAN's changes of energy in a larger supercell of 96 atoms", "program": "Our DFT code, after the semilocal runs in VASP 6.6.1, with our own scripts for the search, the relaxations and the size correction", "known_error": "As it's run here, 22 levels of single acceptors were 0.12 eV from measured ones on average, or 29% of their mean depth. It gave no value for 2 more, which may be the harder ones. The tests of the method as it's run here weren't blind: the calculation, and our rules for which values count, were refined after results on those cases had been seen, though nothing was fitted to them."}, "values": {"host_band_gap_eV": 2.15, "stable_charges": [0, -1], "transition_levels": [{"charges": "0/-1", "rests_on": "a hydrogen-like model with r²SCAN's band mass", "above_valence_band_eV": 0.09, "below_conduction_band_eV": 2.07, "kind": "shallow acceptor"}]}}, "DD-RSH-CAM": {"method": {"name": "DD-RSH-CAM supercell at one k-point, with the atoms relaxed from where r²SCAN left them after a search in PBEsol, and corrected for its size, with r²SCAN's changes of energy in a larger supercell of 96 atoms", "program": "Our DFT code, after the semilocal runs in VASP 6.6.1, with our own scripts for the search, the relaxations and the size correction", "known_error": "As it's run here, 20 levels of single acceptors were 0.53 eV from measured ones on average, or 122% of their mean depth, and mostly too deep. We count that as a miss. It gave no value for 4 more, which may be the harder ones. The tests of the method as it's run here weren't blind: the calculation, and our rules for which values count, were refined after results on those cases had been seen, though nothing was fitted to them."}, "values": {"host_band_gap_eV": 2.26, "stable_charges": [0, -1], "transition_levels": [{"charges": "0/-1", "rests_on": "a hydrogen-like model with r²SCAN's band mass", "above_valence_band_eV": 0.09, "below_conduction_band_eV": 2.17, "kind": "shallow acceptor"}]}}}, "agreement": "The functionals r²SCAN, HSE06 and DD-RSH-CAM agree that this defect can turn negative (an acceptor level), and that it is stable at a charge of 0 and −1. A level counts here however deep it is, and needn't dope the crystal. The one level that can be compared is (0/−1): r²SCAN, HSE06 and DD-RSH-CAM make it shallow by the same hydrogen-like model, and differ by under 1% of the gap. These results aren't independent: the hybrids start from r²SCAN's structures and spins, or from each other's, and try no other charge, and r²SCAN takes HSE06's band edges.", "formation_energy_from_the_elements_in_mid_gap": {"about": "The guest comes from its element at 0 K, and any atom that it replaces returns to its own, so no compound limits their chemical potentials. The Fermi level is in the middle of HSE06's gap, and each method has its own lowest charge there. The elements have r²SCAN's structures and magnetic orders in each method, but for weak moments and moves worth under 0.05 eV, and any change that r²SCAN found in a larger supercell is added in each. Unless it's noted otherwise, the r²SCAN and rev-vdW-DF2 values are VASP's, shifted by our DFT code's difference from it on single points in r²SCAN. The HSE06 value comes from the same code and supercells as its levels, with no dispersion forces. The rev-vdW-DF2 value comes from single points in VASP on r²SCAN's structures and spins, at each charge within 0.5 eV of the lowest in r²SCAN. HSE06's and rev-vdW-DF2's formation energies haven't been checked against measurements.", "r²SCAN": {"program": "VASP, shifted towards our DFT code", "charge": -1, "energy_eV": 0.32}, "HSE06": {"program": "our DFT code", "charge": -1, "energy_eV": 0.23, "by_charge_with_fermi_level_at_valence_band_top_eV": {"−1": 1.31}}, "rev-vdW-DF2": {"program": "VASP, shifted towards our DFT code", "charge": -1, "energy_eV": -0.16}, "agreement": {"on_the_sign": "they disagree", "spread_eV": 0.48, "spread_as_percent_of_the_mean_size": 203}}, "explaining_quantities": {"about": "These are for the first supercell, and the charges that came out stable, except those whose energy is only an estimate. Each functional relaxes from the last one's structure, and stops once it's predicted to gain under 8 meV more (16 in r²SCAN, after its first step), so distances may be a few hundredths of an Å off its own minimum, or still the last one's. One k-point can split bonds that should be equal, by as much as 6% for a soft centre in a narrow gap, and so a splitting of that size doesn't show a real distortion. A guest's move off its site may be false too. Orbitals are Kohn–Sham ones at the supercell's one k-point, which misses the band edges, and count from that functional's own valence-band top with no correction for the cell's charge, so they aren't transition levels. The nearest atoms needn't all be bonded.", "host_band_edges_on_r²SCAN's_structure_with_the_mean_potentials_aligned": {"r²SCAN": {"valence_band_top_eV": 0.0, "conduction_band_bottom_eV": 1.87}, "HSE06": {"valence_band_top_eV": -0.21, "conduction_band_bottom_eV": 1.94}}, "host_static_permittivity_in_r²SCAN_principal_values": [11.2, 11.2, 11.2], "r²SCAN": {"moments_and_shares": "within VASP's atomic spheres", "nearest_atoms_of_the_replaced_atom_Å": {"As": [2.61, 2.61, 2.61, 2.61]}, "by_charge": {"-1": {"nearest_atoms_Å": {"As": [2.31, 2.31, 2.31, 2.32]}, "guest_off_its_site_Å": 0.0, "largest_move_of_a_host_atom_Å": 0.3, "the_cell's_moment_μB": 0, "highest_filled_orbital": {"eV": -0.33, "percent_on_the_guest": 1}, "lowest_empty_orbital": {"eV": 2.31, "percent_on_the_guest": 2}}}}, "HSE06": {"moments_and_shares": "Hirshfeld's and Voronoi's, in our DFT code", "nearest_atoms_of_the_replaced_atom_Å": {"As": [2.6, 2.6, 2.6, 2.6]}, "by_charge": {"-1": {"nearest_atoms_Å": {"As": [2.31, 2.31, 2.31, 2.31]}, "guest_off_its_site_Å": 0.01, "largest_move_of_a_host_atom_Å": 0.3, "the_cell's_moment_μB": 0, "highest_filled_orbital": {"eV": -0.38, "percent_on_the_guest": 1}, "lowest_empty_orbital": {"eV": 2.6, "percent_on_the_guest": 2}}}}, "DD-RSH-CAM": {"moments_and_shares": "Hirshfeld's and Voronoi's, in our DFT code", "nearest_atoms_of_the_replaced_atom_Å": {"As": [2.61, 2.61, 2.61, 2.61]}, "by_charge": {"-1": {"no_atom_moved_in_this_functional": true, "nearest_atoms_Å": {"As": [2.31, 2.31, 2.31, 2.32]}, "guest_off_its_site_Å": 0.0, "largest_move_of_a_host_atom_Å": 0.3, "the_cell's_moment_μB": 0, "highest_filled_orbital": {"eV": -0.38, "percent_on_the_guest": 2}, "lowest_empty_orbital": {"eV": 2.7, "percent_on_the_guest": 1}}}}}, "structure": {"host": {"relaxed_in": "r²SCAN", "relaxed_by": "our DFT code", "cell": {"a": 5.781}, "sites": [["In", "1a", 0, 0, 0], ["Al", "3c", 0, 0.5, 0.5], ["As", "4e", 0.2605, 0.2605, 0.2605]], "starting_structure": "an ordered model of a disordered alloy, made by putting other elements into a structure from the Materials Project or the Crystallography Open Database and relaxing it with the learned potential PET-OMat"}, "defect_in_r²SCAN": {"supercell_vectors_Å": [[-5.781, -5.781, 5.781], [-5.781, 5.781, 5.781], [-5.781, 0.0, -11.561]], "the_16_nearest_atoms_from_the_guest_by_charge_Å": {"-1": [["As", 1.33, 1.34, 1.33], ["As", -1.33, 1.34, -1.33], ["As", -1.33, -1.33, 1.34], ["As", 1.34, -1.34, -1.34], ["Al", -2.82, 0.02, -2.82], ["Al", 0.01, 2.82, 2.82], ["Al", 0.0, 2.82, -2.82], ["Al", -2.82, 2.82, 0.0], ["Al", 2.83, 2.82, 0.01], ["Al", -2.82, -2.83, 0.03], ["Al", 0.03, -2.83, -2.82], ["Al", 2.83, 0.02, 2.82], ["Al", -0.02, -2.83, 2.83], ["Al", 2.83, -2.83, -0.02], ["Al", -2.82, -0.02, 2.84], ["Al", 2.83, -0.02, -2.84]]}}}, "notes": {"on all the methods": ["Charges from +1 to −1 were calculated, in a supercell of 48 atoms whose images lie 10.0 Å apart. There, at one mean-value k-point, away from Γ, VASP relaxed 13 defect structures with PBEsol, and then, with r²SCAN, the best at each charge that the defect held. A relaxation stops, often at its first step in the second functional, once it is predicted to gain under 4 meV more in the first or 8 meV in the second (16 after its first step), and that gain is counted. One that runs out of steps may have up to 50 meV left. The size correction (after Kumagai and Oba) uses a static permittivity of 11.2. Of the structures in PBEsol, 4 began from random distortions, at a charge of −1. Where PBEsol left other forms near the best there, the lowest few were relaxed in r²SCAN too. That stage found no clearly lower state that is counted.", "Only the nearest neighbours are listed, so longer bonds may be left out.", "Every value leaves out spin–orbit coupling, which in r²SCAN narrows the host's gap by 0.10 eV (5%).", "The host was relaxed with its symmetry kept. On a coarser k-mesh that both codes took, VASP's gap with the supercell's PAW files differs from our DFT code's in HSE06 by +0.001 eV (+0.0%), and in DD-RSH-CAM by +0.015 eV (+0.7%).", "DD-RSH-CAM's share of exact exchange comes from the electronic permittivity in r²SCAN, and wasn't made self-consistent. Fitted to the screening in the random-phase approximation on r²SCAN's bands, its inverse range is 1.19 Å⁻¹.", "The search can still miss a lower structure. In 91 settled defects of a random sample, twelve further random starting structures at each charge that they held lowered the least energy at some Fermi level by over 0.1 eV in 11, in r²SCAN's first supercell. The median of those falls was 0.4 eV (17% of the gap), and the largest 1.9 eV. Counting unstable charges too, 27 of 424 states fell by over 0.1 eV. This record's values include no such further random structures.", "To scale any error here, 0.1 eV is 4.6% of this crystal's gap in HSE06. The tests and other runs of ours that the methods' notes cite mostly used earlier builds of the programs."], "on r²SCAN": ["Aligned by the mean electrostatic potential, HSE06's valence-band top lies 0.21 eV below r²SCAN's, and its conduction-band bottom 0.07 eV above r²SCAN's, whose gap is 1.87 eV with the supercell's settings. Unless it is said below, a deep level stays put while those edges move, so its depth changes by that edge's shift.", "With r²SCAN, VASP also relaxed the states that are stable or nearly so in a larger supercell, of 96 atoms whose images lie 14.2 Å apart, and corrected them likewise. That changed their energies by −0.01 eV at −1. The results include those changes, while the structures are the first cell's. Any other charge takes the change of the nearest one that was repeated. Counting from the valence-band top, the first cell alone gave (0/−1) shallow, about 0.086 eV from the valence-band top by a hydrogen-like model.", "The level (0/−1) is shallow: no deeper state of its hole was found by a search that began in PBEsol, and a hydrogen-like model with a calculated band mass of 0.8 free-electron masses binds it by roughly 0.086 eV. No positive state was found to be stable in the gap (though the crossing (+1/−1) lies only 0.35 eV inside the valence band).", "At a charge of −1, it has 4 As at 2.31 Å, where In had 4 As at 2.61 Å.", "At a charge of +1 it or the atoms near it can rearrange, but the best such structure that was found misses being stable by 0.78 eV where it comes nearest: it has 4 As at 2.22 to 2.34 Å, where In had 4 As at 2.61 Å, and lies 0.3 Å off the site, and 2 As atoms have moved 0.7 to 0.8 Å towards the defect's site, and two As have formed a bond of 2.73 Å.", "These energies put the crystal 11 meV per atom above its competing phases of other formulas, which is within the functional's error, so it is taken as level with them, which narrows the chemical potentials' range or fixes them.", "With the Fermi level less than 1.13 eV below the conduction-band bottom its energy is below zero, so it would form until it had pushed the Fermi level back.", "The chemical potentials rest on energies at 0 K in r²SCAN, by our DFT code, of the elements, the host and any competing phases, each relaxed within its symmetry and searched for lower magnetic states in small cells. Those phases were picked from lists of known and predicted crystals by earlier calculations and learned potentials' estimates, so one may have been missed. Unmeasured cells that seem to be only the host with a little of the guest weren't counted.", "The potentials depend on a compound of which our lists have no measured structure. If it isn't really so stable, the defect would usually cost less."], "on HSE06": ["Our DFT code then relaxed the perfect cell and three of the defect's structures in HSE06, on the same lattice. The perfect cell's atoms moved by up to 0.01 Å, which gained 0.00 eV, and the defect's structures were given the same moves beforehand. The valence-band top and the gap of 2.15 eV are HSE06's by our DFT code for the crystal's own cell, whose atoms were relaxed likewise, but on a k-mesh and with its symmetry kept. That hardly changed the gap.", "At each structure's end our DFT code searched for a lower electronic state, with the net spin free. The atoms were held in that search, so it can miss a state that is lower only once they have moved. For the states that count it found none more than 0.03 eV lower.", "With r²SCAN, VASP also relaxed the states that are stable or nearly so in a larger supercell, of 96 atoms whose images lie 14.2 Å apart, and corrected them likewise. That changed their energies by −0.01 eV at −1. HSE06 wasn't run in that cell, and its energies at those charges are given the same changes. Any other charge takes the change of the nearest one that was repeated.", "As the Fermi level rises through the gap, the defect's charge goes from 0 to −1. (0/−1) is shallow: no deeper state of its hole was found, and a hydrogen-like model with a calculated band mass of 0.8 free-electron masses binds it by roughly 0.086 eV. No positive state was found to be stable in the gap (though the crossing (+1/−1) lies only 0.33 eV inside the valence band).", "Counting from the valence-band top, the study from r²SCAN's energies, in the same gap, has (0/−1) shallow, about 0.086 eV from the valence-band top by a hydrogen-like model.", "At a charge of −1, it has 4 As at 2.31 Å, where In had 4 As at 2.60 Å.", "At a charge of +1 it can rearrange, but the best such structure that was found misses being stable by 0.74 eV where it comes nearest: it has 4 As at 2.22 to 2.35 Å, where In had 4 As at 2.60 Å, and lies 0.3 Å off the site, and 2 As atoms have moved 0.7 to 0.9 Å towards the defect's site, and two As have formed a bond of 2.62 Å.", "In HSE06 some of the charge is in a band at a charge of 0, so that state is left out.", "The defect's own relaxation in HSE06 gained 0.04 eV at +1 and 0.01 eV at −1.", "These further numbers aren't settled. A state at a charge of 0 isn't counted, since some of the charge is in a band. If it is counted, then by HSE06's own states, at +1, 0 and −1, (0/−1) lies 0.16 eV inside the valence band. The energy of so spread a hole depends on the cell. At its one k-point, the perfect crystal's highest filled level lies 0.48 eV below the valence-band top, and the hole gains up to 0.11 eV by exchange with itself.", "A shallow level's depth isn't the hybrid's own, since the model takes the mass and permittivity that the study in r²SCAN used."], "on DD-RSH-CAM": ["Our DFT code then relaxed the perfect cell and three of the defect's structures in DD-RSH-CAM, on the same lattice. The perfect cell's atoms hardly moved. The valence-band top and the gap of 2.26 eV are DD-RSH-CAM's by our DFT code for the crystal's own cell, whose atoms were relaxed likewise, but on a k-mesh and with its symmetry kept. That hardly changed the gap. DD-RSH-CAM's share of exact exchange falls from 100% at short range to 11% at long range, which is the inverse of the crystal's electronic permittivity, and is half way between at 0.4 Å.", "At each structure's end our DFT code searched for a lower electronic state, with the net spin free. The atoms were held in that search, so it can miss a state that is lower only once they have moved. For the states that count it found none more than 0.03 eV lower.", "With r²SCAN, VASP also relaxed the states that are stable or nearly so in a larger supercell, of 96 atoms whose images lie 14.2 Å apart, and corrected them likewise. That changed their energies by −0.01 eV at −1. DD-RSH-CAM wasn't run in that cell, and its energies at those charges are given the same changes. Any other charge takes the change of the nearest one that was repeated.", "As the Fermi level rises through the gap, the defect's charge goes from 0 to −1. (0/−1) is shallow: no deeper state of its hole was found, and a hydrogen-like model with a calculated band mass of 0.8 free-electron masses binds it by roughly 0.086 eV. No positive state was found to be stable in the gap (though the crossing (+1/−1) lies only 0.27 eV inside the valence band).", "Counting from the valence-band top, the study from r²SCAN's energies, in HSE06's gap of 2.2 eV, has (0/−1) shallow, about 0.086 eV from the valence-band top by a hydrogen-like model.", "At a charge of −1, it has 4 As at 2.31 Å, where In had 4 As at 2.61 Å.", "At a charge of +1 it can rearrange, but the best such structure that was found misses being stable by 0.62 eV where it comes nearest: it has 4 As at 2.22 to 2.35 Å, where In had 4 As at 2.61 Å, and lies 0.3 Å off the site, and 2 As atoms have moved 0.7 to 0.9 Å towards the defect's site, and two As have formed a bond of 2.61 Å.", "In DD-RSH-CAM some of the charge is in a band at a charge of 0, so that state is left out.", "The defect's own relaxation in DD-RSH-CAM gained 0.03 eV at +1 and 0.00 eV at −1.", "These further numbers aren't settled. A state at a charge of 0 isn't counted, since some of the charge is in a band. If it is counted, then by DD-RSH-CAM's own states, at +1, 0 and −1, (0/−1) lies 0.06 eV inside the valence band. The energy of so spread a hole depends on the cell. At its one k-point, the perfect crystal's highest filled level lies 0.48 eV below the valence-band top, and the hole gains up to 0.20 eV by exchange with itself.", "A shallow level's depth isn't the hybrid's own, since the model takes the mass and permittivity that the study in r²SCAN used."]}, "run_times": ["HSE06 single point, with a search for lower states, in our DFT code (48 atoms): 124 s on 8 vCPUs (AMD EPYC).", "HSE06 relaxation, with a search for lower states, in our DFT code, 4 runs (48 atoms): 80 to 438 s each on 8 vCPUs (AMD EPYC, Intel Xeon).", "HSE06 band edges of the host in our DFT code, 2 runs (8 atoms): 7 to 12 s each on 16 vCPUs (AMD EPYC).", "HSE06 relaxation of the host's own cell in our DFT code (8 atoms): 13 s on 8 vCPUs (AMD EPYC).", "DD-RSH-CAM single point, with a search for lower states, in our DFT code (48 atoms): 121 s on 8 vCPUs (AMD EPYC).", "DD-RSH-CAM relaxation, with a search for lower states, in our DFT code, 4 runs (48 atoms): 56 to 483 s each on 8 vCPUs (AMD EPYC, Intel Xeon).", "DD-RSH-CAM band edges of the host in our DFT code, 2 runs (8 atoms): 8 to 15 s each on 16 vCPUs (AMD EPYC).", "DD-RSH-CAM relaxation of the host's own cell in our DFT code (8 atoms): 19 s on 8 vCPUs (AMD EPYC).", "HSE06 single point of a reference in our DFT code, 2 runs (1 to 2 atoms): 12 to 15 s each on 8 vCPUs (AMD EPYC).", "r²SCAN single point, with a search for lower states, in our DFT code, 2 runs (48 atoms): 37 to 42 s each on 8 vCPUs (AMD EPYC, Intel Xeon).", "r²SCAN single point of a reference in our DFT code, 2 runs (1 to 2 atoms): 3 to 4 s each on 8 vCPUs (AMD EPYC)."]}